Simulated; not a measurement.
{"formula": "Ba2BiSbO6", "space_group": "R-3", "property": "point defect", "of": {"defect": "Sb on Bi's site"}, "method": {"name": "HSE06 supercell at one k-point, with the atoms held where r²SCAN left them after a search in PBEsol, and corrected for its size", "program": "VASP 6.6.1, with our DFT code for the band gap and the permittivities, and pydefect 0.10.1 for the correction"}, "notes": ["Charges from +2 to −2 were calculated, in a supercell of 60 atoms whose images lie 10.4 Å apart. There, at one mean-value k-point, away from Γ, VASP relaxed 16 defect structures with PBEsol, and then, with r²SCAN, the best at each charge that the defect held. A relaxation stops, often at its first step in the second functional, once it is predicted to gain under 4 meV more in the first or 8 meV in the second, and that gain is counted. One that runs out of steps may have up to 50 meV left. The size correction (after Kumagai and Oba) uses a static permittivity of 29 to 35 by axis.", "An electron that might trap itself beside it wasn't sought. Only the nearest neighbours are listed, so longer bonds may be left out.", "In such a compound of Bi, HSE06's gap may be too wide as well as too narrow, and the levels' depths err with it.", "The remaining notes are on the crystal's structure and ground state.", "With spin–orbit coupling a gap in r²SCAN is usually too narrow, so it needn't be nearer the real one than the gap without."], "caution": "Some of these results are doubtful; see the notes after them.", "values": {"host_band_gap_eV": 2.87, "stable_charges": [2, 0, -2], "transition_levels": [{"charges": "+2/0", "above_valence_band_eV": 1.52, "below_conduction_band_eV": 1.34}, {"charges": "0/-2", "above_valence_band_eV": 2.59, "below_conduction_band_eV": 0.28}]}, "structure": {"cell": {"a": 6.08, "c": 14.73}, "sites": [["Ba", "6c", 0, 0, 0.251], ["Bi", "3a", 0, 0, 0], ["Sb", "3b", 0, 0, 0.5], ["O", "18f", 0.027, 0.4679, 0.2448]], "relaxed_in": "r²SCAN", "starting_structure": "a measured one from the Crystallography Open Database"}, "ground_state": {"method": "r²SCAN", "program": "our DFT code", "energy_above_hull_meV_per_atom": 0, "magnetic_order": "none"}, "notes_on_the_results": {"notes": ["VASP then ran HSE06 on five of the defect's structures and on the perfect cell, with the atoms held. Those are the states that were stable in r²SCAN or might become so, and the hybrid hasn't tested any other charge. The valence-band top is the perfect cell's highest level, moved by r²SCAN's step from its k-point to the true top, and the gap of 2.9 eV is HSE06's by our DFT code. These values leave out spin–orbit coupling, which narrows the ground state's gap by 0.27 eV.", "As the Fermi level rises through the gap, the defect's charge goes from +2 to 0, then −2. (+2/0) lies 1.52 eV above the valence-band top and 1.34 eV below the conduction-band bottom. It takes more than one electron at once (negative U), and there the charge +1 lies 0.44 eV higher. (0/−2) lies 2.59 eV above the valence-band top and 0.28 eV below the conduction-band bottom. It takes more than one electron at once (negative U), and there the charge −1 lies 0.47 eV higher.", "Counting from the valence-band top, the study from r²SCAN's energies, in the same gap, has (+2/0) at 1.57 eV; (0/−2) at 2.70 eV.", "At a charge of 0, it has 6 O at 2.23 to 2.30 Å, where Bi had 6 O at 2.32 Å. At a charge of −2, it has 6 O at 1.93 to 2.49 Å, where Bi had 6 O at 2.32 Å. At a charge of +2, it has 6 O at 2.05 Å, where Bi had 6 O at 2.32 Å.", "At a charge of +2 at least one starting structure didn't settle, or rearranged the whole cell, and is left out. That near the conduction-band bottom, and at so high a charge, (0/−2) may not lie in the gap at all, given the error of the correction for the cell's size.", "The remaining notes are on the crystal's structure and ground state.", "Without spin–orbit coupling, a wide gap in r²SCAN of an oxide of Bi is typically within about 10% of the measured edge of absorption."], "on_the_method": {"known_error": "This sort of defect wasn't checked systematically, but donors' levels deeper than 0.1 eV were 0.3 eV from measured ones on average, and anion vacancies' 0.5 eV."}}, "run_times": {"this_property": ["Our DFT code, r²SCAN single point (10 atoms, 4×4×4 k-mesh): 6 s on 4 vCPUs (AMD EPYC).", "Our DFT code, HSE06 single point with band energies (10 atoms, 4×4×4 k-mesh, bands at 2 k-points): 34 s on 16 vCPUs (AMD EPYC).", "Our DFT code, r²SCAN single point with band energies (10 atoms, 5×5×5 k-mesh, bands at 4 k-points): 9 s on 4 vCPUs (AMD EPYC).", "Our DFT code, r²SCAN DFPT Γ-point phonons, permittivity and Born charges with their ground state (10 atoms, 4×4×4 k-mesh, further k-points of its own for the field's response): 26 s on 16 vCPUs (AMD EPYC).", "pydefect, finite-size charge corrections, 21 runs: 1 to 3 s each on 4 vCPUs (AMD EPYC), summing to 43 s.", "Its runs, timed or not, include those on the perfect crystal, and the semilocal search for the defect's structures."]}}